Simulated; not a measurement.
{"formula": "Cs3RbAu2As2", "space_group": "Pm", "property": "refractive index and optical absorption", "method": {"name": "r²SCAN+rVV10 by independent particles, moved to HSE06's gap, without excitons, local fields, phonons or spin–orbit coupling", "program": "dft", "known_error": "In our tests on 54 crystals with direct gaps over 1.2 eV, it missed the refractive index measured below the gap by 3% on average, while Abbe numbers were about a quarter too high, and absorption near the edge was often only half the measured."}, "notes": ["If p, d or f levels of Au form a band edge, spin–orbit coupling mixes them, which can brighten a weak or forbidden transition, though not one that parity forbids, and can shrink the spread between polarisations.", "The onsets share the error of HSE06's gap. In our tests on 150 semiconductors to which it gave 1 to 4 eV, HSE06 missed the measured gap by 0.3 eV on average, and was up to about 1 eV too narrow in ionic ones."], "caution": "Some of these results are doubtful; see the notes after them.", "values": {"refractive_index_at_long_wavelengths": 2.63, "electronic_permittivity": 6.92, "refractive_index_at_589_nm": 3.33, "refractive_index_at_589_nm_by_polarisation": {"at 29° from a": 2.58, "at 48° from c": 3.55, "along b": 3.74}, "birefringence_at_long_wavelengths": 0.457, "birefringence_at_589_nm": 1.165, "abbe_number": null, "onset_of_direct_absorption_at_1_per_μm_eV": 1.62, "onset_above_band_gap_eV": 0.26, "onset_of_direct_absorption_at_10_per_μm_eV": 2.21, "direct_absorption_at_589_nm_per_μm": 6.1, "efficiency_of_an_ideal_solar_cell_0.5_μm_thick_by_direct_absorption_percent": 23.8}, "structure": {"cell": {"a": 6.515, "b": 6.558, "c": 6.852, "beta": 108.87}, "sites": [["Cs", "1a", 0, 0, 0], ["Cs", "1a", 0.3526, 0, 0.666], ["Cs", "1b", 0.0662, 0.5, 0.3381], ["Rb", "1b", 0.7184, 0.5, 0.6663], ["Au", "2c", 0.5326, 0.2492, 0.1737], ["As", "1a", 0.7684, 0, 0.4221], ["As", "1b", 0.3105, 0.5, 0.9175]], "relaxed_in": "r²SCAN+rVV10", "starting_structure": "a calculated one from the Open Quantum Materials Database"}, "ground_state": {"method": "r²SCAN+rVV10", "program": "dft", "energy_above_hull_meV_per_atom": 3, "magnetic_order": "none"}, "notes_on_the_results": {"notes": ["Every transition is moved up by 0.34 eV, which makes the least direct gap 1.47 eV, as in HSE06. The band gap in HSE06 is 1.36 eV, and without phonons nothing is absorbed between the two.", "The transition across r²SCAN+rVV10's least direct gap, at Γ, is weak: its Kane energy 2|p|²/m is 0.33 eV, as a mean over polarisations. The first transition at that point whose mean Kane energy is 1 eV or more lies 1.27 eV higher.", "Some polarisation reaches 1 per μm at 1.52 eV, and at 1.98 eV all of them do, a spread of 0.46 eV. The first polarisation lies at 28° from a and the last along b, 90° apart.", "Up to 8 eV, the mean ε₂, smoothed by 0.1 eV, has peaks of 10 at 3.3 eV and 5.9 at 5.2 eV.", "Light of 589 nm lies above the direct gap, so the index there is the real part of a complex one, which we haven't tested and which can change fast with the wavelength. The mean index rises by 0.1067 from 656 to 486 nm, for an Abbe number of 21.8, which doesn't count, since the crystal absorbs at or near those wavelengths.", "Sunlight (AM1.5G) offers 34.3 mA/cm² above the band gap of 1.36 eV, of which a film 500 nm thick on a mirror, with no reflection at its front, absorbs 24.5 by direct transitions. With only the radiative loss of a perfect absorber with that gap, a film's efficiency would be 23.8%.", "Spin–orbit coupling, which is left out, narrows the least direct gap by 0.06 eV, and may move the onsets by as much.", "The remaining notes are on the crystal's structure and ground state.", "At its size, the gap in r²SCAN+rVV10 is typically 20 to 40% too narrow, by our tests, and can be under half the real one."]}, "run_times": {"this_property": ["HSE06 single point with band energies (8 atoms, 48 k-points, bands at 4 k-points): 30 s on 16 vCPUs (Intel Xeon).", "r²SCAN+rVV10 single point with independent-particle optics (8 atoms, 72 k-points, 36-point k-mesh for the optics, 100 bands, k·p interpolation between the k-points): 62 s on 4 vCPUs (Intel Xeon).", "r²SCAN+rVV10 single point with independent-particle optics (8 atoms, 72 k-points, 1 k-point for the optics, 14 empty bands): 70 s on 4 vCPUs (Intel Xeon).", "Together these used 17 vCPU-minutes."]}}